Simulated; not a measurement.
{"formula": "SbCl3F2", "space_group": "I4", "property": "orbital make-up of the electronic states", "method": {"name": "r²SCAN+rVV10, with Löwdin's projections of the states", "program": "our DFT code", "known_error": "In our tests on 61 crystals, our DFT code and VASP agreed within 0.05 eV on a centre and 1 point on a share nine times in ten, but another choice of orbitals often changes a share by 10 to 60% of itself, and typically moves a centre by 0.1 eV, or by 0.3 for an early metal's d and 0.7 for a metal's p."}, "notes": ["Our DFT code projects the states on free atoms' orbitals, made orthogonal by Löwdin's method, and our own script averages over energy, so counts and shares are approximate.", "A shell's centre is the mean energy of the middle 80% of its filled states, over all its element's atoms, and its marks are the means around their 10% and 90% points. Its count includes its share of the bonds, so a formally empty shell has one too.", "What a shell has below the lowest energy that is counted, as in the 2s bands of N, O and F, is left out, so its count can be short.", "Energies are from the valence-band top, and states are counted down to −12 eV, or −17 for Sb 5s. A shell may have gaps between its marks, so its centre is a mean and needn't be a level. Weight in a distant band can pull a mark far out, and the centre too.", "The shares of the highest filled and the lowest empty state are means over any states that are degenerate with them. Those within 0.3 eV can differ, since a flatter band nearby can outweigh that state.", "The rest of the states lies in shells that aren't named, such as most elements' outer s, or in no orbital, as between the atoms.", "These states are calculated without spin–orbit coupling, which would split Sb 5p.", "The remaining notes are on the crystal's structure and ground state.", "In a crystal of molecules, the gap in r²SCAN+rVV10 was typically 35 to 45% narrower than by G₀W₀ in our tests."], "caution": "The crystal's structure or ground state is in some doubt; see the notes after the results.", "structure": {"cell": {"a": 12.825, "c": 7.008}, "sites": [["Sb", "8c", 0.0465, 0.2235, 0], ["Cl", "8c", 0.0388, 0.1932, 0.6773], ["Cl", "8c", 0.0638, 0.6353, 0.0114], ["Cl", "8c", 0.195, 0.7057, 0.5066], ["F", "8c", 0.0426, 0.2023, 0.2649], ["F", "8c", 0.0791, 0.8785, 0.0158]], "relaxed_in": "r²SCAN+rVV10", "starting_structure": "a measured one from the Crystallography Open Database"}, "values": {"filled_shells": {"Sb 5s": {"electrons_per_atom": 1.0, "centre_eV": -9.74, "lower_mark_eV": -14.8, "upper_mark_eV": -5.8}, "Sb 5p": {"electrons_per_atom": 1.2, "centre_eV": -4.27, "lower_mark_eV": -6.4, "upper_mark_eV": -1.9}, "Cl 3p": {"electrons_per_atom": 5.3, "centre_eV": -1.17, "lower_mark_eV": -3.7, "upper_mark_eV": -0.2}, "F 2p": {"electrons_per_atom": 5.6, "centre_eV": -3.64, "lower_mark_eV": -6.4, "upper_mark_eV": -2.0}}, "shares_within_0.3_eV_of_the_valence_band_top_percent": {"Cl 3p": 98, "F 2p": 1, "the rest": 1}, "shares_within_0.3_eV_of_the_conduction_band_bottom_percent": {"Cl 3p": 42, "Sb 5s": 38, "F 2p": 9, "Sb 5p": 5, "the rest": 7}, "shares_of_the_highest_filled_state_percent": {"Cl 3p": 99, "the rest": 1}, "shares_of_the_lowest_empty_state_percent": {"Cl 3p": 41, "Sb 5s": 40, "F 2p": 8, "Sb 5p": 4, "the rest": 7}}, "ground_state": {"method": "r²SCAN+rVV10", "program": "our DFT code", "energy_above_hull_meV_per_atom": 5, "magnetic_order": "none"}, "notes_on_the_results": {"notes": ["The remaining notes are on the crystal's structure and ground state.", "The crystal lies 5 meV per atom above another structure of this formula, a measured one (COD 1535381) in space group I-4."]}, "run_times": {"this_property": ["Our DFT code, r²SCAN+rVV10 single point with density of states (24 atoms, 4×4×4 k-mesh, 9×9×9 k-mesh for the density of states): 2.2 min on 16 vCPUs (Intel Xeon)."]}}